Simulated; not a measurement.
{"formula": "SrZn2As2", "space_group": "P-3m1", "property": "large polarons", "method": {"name": "r²SCAN, by Fröhlich's model and Feynman's solution of it, from the band masses, the Born charges and the vibrations at Γ", "program": "dft", "known_error": "In our tests on six simple semiconductors and halides, the electrons' coupling lay within 20% of the value that follows from measurements in five (listed by Devreese, arXiv:cond-mat/0004497) and was half of it in CuCl (whose measured phonon we took from memory), and holes, edges of d or f bands and compounds of Pb, Bi or Po weren't tested."}, "notes": ["Spin–orbit coupling is left out. Where the edge is made of the p, d or f levels of As, it can change a mass severalfold, and the other values change with the mass.", "Masses are in electron masses, at the polar phonons' energy from each band edge, and α is the Fröhlich coupling. The model leaves out short-range forces, which can trap a carrier whatever its α.", "Here k is in the reciprocal vectors of the cell that is given."], "caution": "Some of these results are doubtful; see the notes after them.", "structure": {"cell": {"a": 4.214, "c": 7.271}, "sites": [["Sr", "1a", 0, 0, 0], ["Zn", "2d", "1/3", "2/3", 0.3713], ["As", "2d", "1/3", "2/3", 0.7278]], "relaxed_in": "r²SCAN", "starting_structure": "a calculated one from the Materials Project"}, "values": {"electron_frohlich_coupling": 0.427, "electron_polaron_binding_meV": 11, "electron_polaron_mass_m_e": 0.19, "hole_frohlich_coupling": 0.48, "hole_polaron_binding_meV": 13, "hole_polaron_mass_m_e": 0.33, "mean_longitudinal_polar_phonon_meV": 27}, "ground_state": {"method": "r²SCAN", "program": "dft", "energy_above_hull_meV_per_atom": 0, "magnetic_order": "none"}, "notes_on_the_results": {"notes": ["ε∞ is 10.77 and ε₀ is 18.2, and 1/ε∞ − 1/ε₀, as a mean over directions, is 0.0379. The longitudinal polar modes that screen most lie between 21 and 28 meV.", "Electrons, at a point near k = (0, 0, 0.09): the conductivity mass is 0.17, and α uses ⟨√m⟩² = 0.22. Summed over the polar modes, α is 0.43, and with a mean phonon of 26 meV the length √(ħ/2mω) is 25.6 Å. The polaron is bound by 11.3 meV, and its mass is 0.19. With the band's anisotropy, the coupling is taken to add to the polaron's mass as α = 0.56 would in a round band. By direction and band, the masses run from about 0.11 to 1.8 or more, so one mass stands for them only roughly.", "Holes, at Γ: the conductivity mass is 0.30, and α uses ⟨√m⟩² = 0.30, over 2 bands. Summed over the polar modes, α is 0.48, and with a mean phonon of 27 meV the length √(ħ/2mω) is 21.9 Å. The polaron is bound by 12.8 meV, and its mass is 0.33. By direction and band, the masses run from about 0.072 to 0.99 or more, so one mass stands for them only roughly.", "With so narrow a calculated gap, ε∞ and a light band's mass can be far off, and the polarons' values with them.", "The remaining notes are on the crystal's structure and ground state.", "Learned potentials relaxed some other structures of this formula and put them higher, and DFT didn't calculate them, so one may still be lower.", "At its size, the gap in r²SCAN is typically 20 to 40% too narrow, by our tests, and can be under half the real one."]}, "run_times": {"this_property": ["r²SCAN DFPT Γ-point phonons, permittivity and Born charges with their ground state (5 atoms, 375 k-points, 375-point k-mesh for the density and further k-points of its own for the field's response): 43 s on 16 vCPUs (AMD EPYC).", "r²SCAN single point with band energies, 2 runs (5 atoms, 243 k-points): 7 s (bands at 70 k-points) and 8 s (bands at 56 k-points) on 4 vCPUs (AMD EPYC).", "Together these used 12 vCPU-minutes."]}}